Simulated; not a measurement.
{"series": "Loss of NO from Mo(CO)2(NO)Z as a neutral molecule, in the gas", "what_changes": "the ligand Z, which stays", "about": "These values are gathered from the members' own records, and the series may have further members that aren't given here. A pair of members is compared in the methods that have both. The methods disagree on it if two put it in opposite orders, each by more than any stated margin, and it's otherwise too close to tell if one is within that margin. Signs are counted likewise. A percentage is null where the mean size is within the margin. Agreement between methods doesn't show that they're right.", "quantities": [{"quantity": "the reaction's enthalpy at 298 K, in kJ/mol", "methods_and_checks": ["Single points, in Gaussian bases, on PBE0-D3(BJ) structures, with shared vibrational and spin–orbit terms. CCSD(T) is in a triple-zeta basis, with MP2's correction to quadruple zeta. A member may never have been made. The check that follows covers only the members that are marked as within it. On 25 measured binding enthalpies of neutral ligands (mostly CO on transition metals, and amines and ethers on group 13), ωB97M-V is off by a mean of 13 kJ/mol (12%), and misses the marks that were set beforehand."], "members": [{"member": "MoCp(CO)2(NO) (Z = Cp)", "note": "ωB97M-V's reaction energy is 48 kJ/mol below CCSD(T)'s 359 (both electronic), so the main value is unsure. In ωB97M-V the quartet of MoCp(CO)2 is only 14 kJ/mol higher, which is too little to be sure of its spin.", "ωB97M-V": 302.0, "PBE0-D3(BJ)": 337.2, "r²SCAN-D4": 369.7, "ωB97M(2)": 359.4, "CCSD(T)": 350.1}, {"member": "Mo(MeCp)(CO)2(NO) (Z = MeCp, methylcyclopentadienyl)", "note": "ωB97M-V's reaction energy is 47 kJ/mol below CCSD(T)'s 359 (both electronic), so the main value is unsure. In ωB97M-V the quartet of Mo(MeCp)(CO)2 is only 16 kJ/mol higher, which is too little to be sure of its spin.", "ωB97M-V": 303.2, "PBE0-D3(BJ)": 338.0, "r²SCAN-D4": 370.0, "ωB97M(2)": 359.9, "CCSD(T)": 350.3}, {"member": "Mo(EtCp)(CO)2(NO) (Z = EtCp, ethylcyclopentadienyl)", "note": "ωB97M-V's reaction energy is 47 kJ/mol below CCSD(T)'s 359 (both electronic), so the main value is unsure. In ωB97M-V the quartet of Mo(EtCp)(CO)2 is only 17 kJ/mol higher, which is too little to be sure of its spin.", "ωB97M-V": 302.6, "PBE0-D3(BJ)": 337.4, "r²SCAN-D4": 369.3, "ωB97M(2)": 359.2, "CCSD(T)": 349.6}], "agreement": {"margin": 4.0, "all methods": {"on_each_member's_sign": {"agree": 3, "disagree": 0}, "on_each_pair's_order": {"agree": 0, "disagree": 0, "too_close_to_tell": 3}}, "PBE0-D3(BJ) against ωB97M-V": {"on_each_member's_sign": {"agree": 3, "disagree": 0}, "on_each_pair's_order": {"agree": 0, "disagree": 0, "too_close_to_tell": 3}, "mean_difference": 34.9, "mean_absolute_difference_as_percent_of_the_mean_size": 11.5, "mean_absolute_difference_in_changes_between_members_as_percent_of_their_mean_size": null}, "r²SCAN-D4 against ωB97M-V": {"on_each_member's_sign": {"agree": 3, "disagree": 0}, "on_each_pair's_order": {"agree": 0, "disagree": 0, "too_close_to_tell": 3}, "mean_difference": 67.1, "mean_absolute_difference_as_percent_of_the_mean_size": 22.2, "mean_absolute_difference_in_changes_between_members_as_percent_of_their_mean_size": null}, "ωB97M(2) against ωB97M-V": {"on_each_member's_sign": {"agree": 3, "disagree": 0}, "on_each_pair's_order": {"agree": 0, "disagree": 0, "too_close_to_tell": 3}, "mean_difference": 56.9, "mean_absolute_difference_as_percent_of_the_mean_size": 18.8, "mean_absolute_difference_in_changes_between_members_as_percent_of_their_mean_size": null}, "CCSD(T) against ωB97M-V": {"on_each_member's_sign": {"agree": 3, "disagree": 0}, "on_each_pair's_order": {"agree": 0, "disagree": 0, "too_close_to_tell": 3}, "mean_difference": 47.4, "mean_absolute_difference_as_percent_of_the_mean_size": 15.7, "mean_absolute_difference_in_changes_between_members_as_percent_of_their_mean_size": null}}}, {"quantity": "the length of the bond that breaks, in Å", "methods_and_checks": ["Relaxed in PBE0-D3(BJ), in the DFT code. On 33 measured gas-phase bond lengths, PBE0-D3(BJ) is off by a mean of 0.009 Å (0.5%), and passes the marks that were set beforehand."], "members": [{"member": "MoCp(CO)2(NO) (Z = Cp)", "PBE0-D3(BJ)": 1.797}, {"member": "Mo(MeCp)(CO)2(NO) (Z = MeCp, methylcyclopentadienyl)", "PBE0-D3(BJ)": 1.8}, {"member": "Mo(EtCp)(CO)2(NO) (Z = EtCp, ethylcyclopentadienyl)", "PBE0-D3(BJ)": 1.801}]}]}